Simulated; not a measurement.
{"material": "amorphous In₄₆Sn₂₈Zn₁₈Ga₈ oxide", "family": "amorphous oxide semiconductors", "design": {"base": "In", "second": "Ga", "second_percent": 8, "third": "Zn", "third_percent": 18, "fourth": "Sn", "fourth_percent": 28}, "nominal_atomic_percent": {"Ga": 3.14, "In": 18.04, "O": 60.78, "Sn": 10.98, "Zn": 7.06}, "method": "One cell of this glass, which learned potentials quenched from the melt and DFT then relaxed. One cell's values scatter about the glass's. Springs kept the hot anions from pairing. So fast a quench leaves more disorder than a real glass has, and the composition may really crystallise or unmix. VASP then calculated the cells in r²SCAN+rVV10 at one k-point, without spin. A cell counts as relaxed if no force is over 0.15 eV/Å. A learned potential proposes how the ions follow a strain or a field, and directions in which it slides are pinned. That can leave one cell's modulus a fifth too high. The moduli are Voigt's averages, an upper bound. Neighbours are counted within 1.32 times the cation's usual distance to its three nearest anions, and their means are over the cations. The mean bond length averages each kind of bond's median. The formation energy is from the elements' crystals and molecules, whose runs had their own cutoff and k-meshes, with no correction. The electrons' responses are plain r²SCAN's. ε∞ is from our DFT code, by perturbation theory on a 3×3×3 mesh, with the cells as VASP had relaxed them. The ions' part of κ is VASP's, with Born charges from a finite field at one k-point. The spectrum is VASP's, of independent electrons on a 3×3×3 mesh, with the empty bands raised by HSE06's shift. Tauc's line is fitted where α is 30,000 to 200,000 per cm, and no gap is given where it ends well below the cells' lowest transitions. The index is at 633 nm, from our DFT code's ε∞, with that spectrum's dispersion.", "check_against_measurements": {"summary": "Against measurements on dense films and bulk glasses of oxides and oxynitrides, this method's mean error, and its root-mean-square error in a change, were: density 1% low and 5% (45 cases); Young's modulus 18% low and 21% (29 cases); index 1% high and 3% (34 cases); dielectric constant κ 3% low and 37% (76 cases); Tauc gap 13% low and 23% (31 cases, and 1 with no value). Over amorphous materials of all sorts, they were 1% high and 2% for 50 bond lengths, and 1% high and 13% for 53 coordination numbers. No formation energy or thermal conductivity was compared. Those cases had ε∞ from VASP's finite field at one k-point, so the index and κ with our DFT code's ε∞ haven't been compared with measurements.", "properties": {"density": {"bar": "met", "least_change_taken_as_resolved": "12%"}, "Young's modulus": {"bar": "missed, with an error in a change of 21% (23% among films), against a bar of 11% and 64% for predicting no change", "least_change_taken_as_resolved": "26%"}, "refractive index": {"bar": "missed, with an error in a change of 4.1% among films, against a bar of 3.5% and 19% for predicting no change", "least_change_taken_as_resolved": "7%"}, "dielectric constant κ": {"bar": "missed, with an error in a change of 37% (45% among films), against a bar of 15% and 90% for predicting no change", "least_change_taken_as_resolved": "57%"}, "mean bond length": {"bar": "missed, with an error in a change of 2.7% among films, against a bar of 2% and 22% for predicting no change", "least_change_taken_as_resolved": "4%"}, "mean coordination number": {"bar": "missed, with an error in a change of 13% (15% among films), against a bar of 10% and 69% for predicting no change", "least_change_taken_as_resolved": "17%"}}}, "atoms_in_the_cell": {"Ga": 3, "In": 19, "O": 62, "Sn": 11, "Zn": 7}, "density_g_per_cm3": 6.653, "youngs_modulus_gpa": 118.783, "mean_coordination": 5.45, "mean_bond_length_angstrom": 2.102, "formation_energy_ev_per_atom": -1.767, "static_dielectric_constant": 16.404, "refractive_index": 2.176, "bulk_modulus_gpa": 119.856, "shear_modulus_gpa": 44.494, "electronic_dielectric_constant": 4.45, "hse06_gap_between_levels_at_gamma_ev": 2.329, "failures": [], "structure_from_the_learned_potential": {"cubic_cell_side_angstrom": 10.895, "positions_angstrom": {"Ga": [[2.409, 2.388, 8.68], [9.545, 2.534, 0.564], [4.399, 4.575, 6.617]], "In": [[4.318, 0.358, 0.036], [2.287, 6.254, 4.555], [0.547, 3.521, 2.852], [1.364, 5.638, 8.08], [1.043, 2.671, 5.917], [6.27, 2.79, 1.429], [2.079, 9.784, 5.839], [2.774, 3.463, 0.401], [5.429, 10.674, 3.597], [4.215, 3.141, 3.846], [8.358, 3.185, 3.646], [7.607, 10.58, 9.983], [7.429, 8.835, 5.245], [6.459, 5.462, 4.733], [10.778, 8.861, 3.326], [4.787, 5.693, 2.022], [1.152, 0.39, 0.413], [9.82, 8.455, 7.341], [9.93, 5.715, 5.645]], "O": [[3.607, 5.593, 0.182], [0.744, 9.655, 7.699], [10.746, 4.214, 7.089], [4.322, 3.655, 1.783], [9.539, 4.116, 2.111], [5.548, 1.714, 3.111], [2.907, 7.038, 2.527], [2.929, 7.048, 8.535], [5.38, 1.131, 7.78], [6.496, 7.395, 3.956], [5.955, 10.503, 5.62], [6.003, 6.737, 9.492], [9.15, 7.522, 3.341], [2.664, 2.124, 6.945], [6.578, 8.62, 7.228], [4.689, 4.153, 8.356], [3.397, 10.164, 3.988], [6.245, 1.246, 10.687], [8.111, 5.121, 8.356], [5.366, 3.342, 5.586], [7.94, 1.474, 4.871], [8.288, 4.555, 5.214], [8.421, 7.144, 6.277], [4.768, 9.92, 1.631], [10.372, 2.591, 4.482], [7.257, 9.739, 3.155], [4.196, 5.321, 4.06], [0.237, 2.025, 1.349], [5.781, 7.349, 1.327], [9.411, 9.613, 5.568], [8.57, 6.595, 0.768], [1.413, 4.74, 1.387], [6.467, 3.932, 10.591], [8.839, 7.661, 9.036], [5.659, 5.999, 6.571], [3.868, 2.211, 9.888], [1.951, 4.073, 9.341], [8.765, 10.218, 8.255], [0.414, 5.404, 4.049], [0.967, 0.45, 5.093], [9.269, 0.983, 10.306], [9.461, 3.758, 10.084], [2.192, 2.673, 3.961], [8.361, 9.296, 0.732], [10.145, 1.593, 7.107], [0.198, 7.494, 1.51], [1.402, 10.006, 2.161], [6.663, 4.46, 2.847], [0.285, 6.924, 6.818], [2.839, 1.339, 1.356], [9.969, 10.766, 3.197], [7.487, 2.431, 7.939], [0.916, 1.524, 9.44], [2.686, 10.533, 9.884], [3.4, 9.455, 7.366], [5.59, 9.786, 9.607], [2.623, 5.071, 6.311], [0.136, 9.641, 10.23], [8.188, 1.918, 1.806], [0.692, 6.986, 9.886], [1.47, 8.237, 4.571], [2.986, 8.258, 0.209]], "Sn": [[5.816, 2.669, 9.12], [9.862, 7.967, 10.718], [5.265, 10.066, 7.529], [7.481, 7.895, 2.192], [9.185, 3.423, 8.113], [1.87, 6.551, 0.662], [3.117, 9.0, 2.244], [7.11, 6.763, 7.848], [9.775, 0.662, 5.084], [2.11, 8.795, 9.124], [10.441, 0.295, 8.707]], "Zn": [[4.316, 5.812, 9.292], [2.056, 0.775, 3.282], [6.537, 1.761, 6.204], [7.95, 5.197, 10.377], [9.889, 5.981, 2.288], [8.438, 0.03, 2.107], [5.196, 8.131, 10.573]]}}, "structure_relaxed_by_dft": {"cubic_cell_side_angstrom": 10.87, "positions_angstrom": {"Ga": [[2.431, 2.347, 8.651], [9.524, 2.55, 0.57], [4.38, 4.574, 6.591]], "In": [[4.316, 0.342, 0.023], [2.268, 6.248, 4.564], [0.541, 3.523, 2.857], [1.342, 5.613, 8.08], [1.076, 2.708, 5.904], [6.239, 2.782, 1.417], [2.091, 9.795, 5.832], [2.733, 3.432, 0.411], [5.427, 10.662, 3.588], [4.207, 3.138, 3.84], [8.319, 3.168, 3.635], [7.59, 10.563, 9.952], [7.427, 8.826, 5.222], [6.44, 5.459, 4.728], [10.753, 8.847, 3.342], [4.77, 5.679, 2.019], [1.14, 0.373, 0.421], [9.808, 8.434, 7.314], [9.897, 5.694, 5.631]], "O": [[3.588, 5.576, 0.185], [0.756, 9.638, 7.676], [10.723, 4.204, 7.076], [4.292, 3.641, 1.781], [9.505, 4.106, 2.106], [5.564, 1.729, 3.124], [2.893, 7.027, 2.526], [2.927, 7.014, 8.505], [5.345, 1.14, 7.766], [6.467, 7.389, 3.949], [5.947, 10.494, 5.609], [5.999, 6.712, 9.485], [9.12, 7.51, 3.342], [2.661, 2.013, 6.917], [6.578, 8.612, 7.216], [4.672, 4.122, 8.327], [3.405, 10.135, 3.988], [6.243, 1.244, 10.666], [8.056, 5.086, 8.31], [5.373, 3.346, 5.57], [7.926, 1.46, 4.859], [8.255, 4.532, 5.206], [8.399, 7.124, 6.247], [4.779, 9.902, 1.627], [10.346, 2.612, 4.484], [7.248, 9.724, 3.143], [4.177, 5.321, 4.075], [0.259, 2.039, 1.342], [5.747, 7.345, 1.334], [9.415, 9.589, 5.538], [8.533, 6.586, 0.769], [1.392, 4.733, 1.384], [6.438, 3.934, 10.565], [8.829, 7.613, 9.003], [5.626, 6.011, 6.562], [3.871, 2.201, 9.885], [1.948, 4.037, 9.312], [8.75, 10.182, 8.231], [0.405, 5.403, 4.038], [0.977, 0.462, 5.06], [9.254, 0.989, 10.28], [9.44, 3.779, 10.065], [2.191, 2.689, 3.962], [8.343, 9.28, 0.72], [10.13, 1.585, 7.087], [0.187, 7.478, 1.511], [1.399, 9.965, 2.153], [6.636, 4.466, 2.828], [0.29, 6.899, 6.802], [2.84, 1.312, 1.364], [9.961, 10.76, 3.18], [7.485, 2.392, 7.935], [0.923, 1.518, 9.429], [2.68, 10.508, 9.851], [3.408, 9.419, 7.35], [5.578, 9.766, 9.583], [2.572, 4.988, 6.293], [0.132, 9.606, 10.201], [8.16, 1.917, 1.793], [0.686, 6.953, 9.861], [1.475, 8.224, 4.583], [2.986, 8.244, 0.201]], "Sn": [[5.812, 2.66, 9.099], [9.835, 7.943, 10.691], [5.263, 10.054, 7.508], [7.456, 7.885, 2.181], [9.168, 3.412, 8.101], [1.862, 6.541, 0.668], [3.125, 8.985, 2.24], [7.091, 6.758, 7.83], [9.768, 0.674, 5.071], [2.118, 8.77, 9.089], [10.423, 0.296, 8.682]], "Zn": [[4.314, 5.77, 9.279], [2.045, 0.781, 3.265], [6.518, 1.764, 6.181], [7.898, 5.215, 10.344], [9.863, 5.969, 2.289], [8.43, 0.031, 2.082], [5.157, 8.109, 10.546]]}}, "run_times": ["r²SCAN response to a field in our DFT code, 4 runs (97 to 102 atoms): 28 to 32 s each on one H100."]}